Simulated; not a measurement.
{"formula": "Hg4BeSe5", "space_group": "I-4", "property": "point defect", "of": {"defect": "interstitial Hg"}, "method": {"name": "HSE06 supercell at one k-point, with the atoms held where r²SCAN+rVV10 left them after a search in PBEsol, and corrected for its size", "program": "VASP 6.6.1, with our DFT code for the band gap and the permittivities, and pydefect 0.10.1 for the correction"}, "notes": ["Charges from +2 to 0 were calculated, in a supercell of 50 atoms whose images lie 11.1 Å apart. There, at one mean-value k-point, away from Γ, VASP relaxed seven defect structures with PBEsol, and then, with r²SCAN+rVV10, the best at each charge that the defect held. A relaxation stops, often at its first step in the second functional, once it is predicted to gain under 4 meV more in the first or 8 meV in the second, and that gain is counted. One that runs out of steps may have up to 50 meV left. The size correction (after Kumagai and Oba) uses a static permittivity of 18.8 to 20.0 by axis, from our DFT code's perturbation theory with r²SCAN. That functional gives this crystal a direct gap of only 0.16 eV, so the permittivity is a rough one, from a coarse k-mesh that avoids the points of high symmetry.", "A shallow level's depth isn't the hybrid's own, since the model takes its mass and permittivity from the study in r²SCAN.", "The remaining notes are on the crystal's structure and ground state.", "With spin–orbit coupling a gap in r²SCAN+rVV10 is usually too narrow, so it needn't be nearer the real one than the gap without."], "caution": "Some of these results are doubtful; see the notes after them.", "values": {"host_band_gap_eV": 0.62, "stable_charges": [2, 1, 0], "further_charges_may_be_stable": true, "transition_levels": [{"charges": "+2/+1", "above_valence_band_eV": 0.62, "below_conduction_band_eV": 0.0, "kind": "shallow donor"}, {"charges": "+1/0", "above_valence_band_eV": 0.62, "below_conduction_band_eV": 0.0, "kind": "shallow donor"}]}, "structure": {"cell": {"a": 9.336, "c": 5.957}, "sites": [["Hg", "8g", 0.1011, 0.2874, 0.4983], ["Be", "2a", 0, 0, 0], ["Se", "2c", 0, 0.5, 0.25], ["Se", "8g", 0.0843, 0.8201, 0.789]], "relaxed_in": "r²SCAN+rVV10", "starting_structure": "a calculated one, made by putting other elements into a structure from the Materials Project or the Crystallography Open Database and relaxing it with the learned potential PET-OMat"}, "ground_state": {"method": "r²SCAN+rVV10", "program": "our DFT code", "energy_above_hull_meV_per_atom": 35, "magnetic_order": "none"}, "notes_on_the_results": {"notes": ["VASP then ran HSE06 on three of the defect's structures and on the perfect cell, with the atoms held. Those are the states that were stable in r²SCAN or might become so, and the hybrid hasn't tested any other charge. The valence-band top is the perfect cell's highest level, moved by r²SCAN's step from its k-point to the true top, and the gap of 0.6 eV is HSE06's by our DFT code. Spin–orbit coupling is left out, and may narrow that gap by up to a few tenths of an eV.", "As the Fermi level rises through the gap, the defect's charge goes from +2 to +1, then 0. (+2/+1) is shallow: no deeper state of its electron was found, and a hydrogen-like model with a calculated band mass of 0.061 free-electron masses binds it by under 0.01 eV. (+1/0) is shallow: no deeper state of its electron was found, and a hydrogen-like model with a calculated band mass of 0.061 free-electron masses binds it by under 0.01 eV. No negative state was found to be stable in the gap.", "Counting from the valence-band top, the study from r²SCAN+rVV10's energies, in the same gap, has (+2/+1) shallow, under 0.01 eV from the conduction-band bottom by a hydrogen-like model; (+1/0) shallow, under 0.01 eV from the conduction-band bottom by a hydrogen-like model.", "At a charge of +2, it has 4 Se at 2.66 to 2.71 Å, 2 Be at 2.98 Å and 4 Hg at 3.05 to 3.09 Å.", "No run was made at a negative charge, since the search stops where PBEsol shows no level of the defect's own for more electrons, so such a state isn't ruled out.", "Only its likeliest places were calculated, so a lower one may have been missed. With so narrow a gap in r²SCAN the bands are far from parabolic, so the band mass is rough, and so is a shallow level's depth. Only the nearest neighbours are listed, so longer bonds may be left out.", "The remaining notes are on the crystal's structure and ground state.", "In r²SCAN+rVV10, a gap as narrow as this crystal's is often half the real one, or less."], "on_the_method": {"known_error": "This sort of defect wasn't checked systematically, but donors' levels deeper than 0.1 eV were 0.3 eV from measured ones on average, and anion vacancies' 0.5 eV."}}, "run_times": {"this_property": ["Our DFT code, r²SCAN single point, 2 runs (10 atoms): 8 s (32 k-points) and 15 s (160 k-points) on 4 vCPUs (AMD EPYC).", "Our DFT code, r²SCAN single point with band energies (10 atoms, 96 k-points, bands at 91 k-points): 10 s on 16 vCPUs (AMD EPYC).", "Our DFT code, r²SCAN single point with band energies, 2 runs (10 atoms, 96 k-points, bands at 3 k-points): 10 s each on 4 vCPUs (AMD EPYC).", "Our DFT code, HSE06 single point (10 atoms, 81 k-points): 86 s on 16 vCPUs (Intel Xeon).", "Our DFT code, HSE06 single point with band energies (10 atoms, 81 k-points, bands at 3 k-points): 81 s on 16 vCPUs (AMD EPYC).", "Our DFT code, r²SCAN single point with band energies (10 atoms, 81 k-points, bands at 4 k-points): 15 s on 4 vCPUs (Intel Xeon 6975P-C).", "Our DFT code, r²SCAN DFPT permittivity and Born charges with their ground state (10 atoms, 45 k-points): 12 min on 4 vCPUs (Intel Xeon 6975P-C).", "Our DFT code, r²SCAN DFPT Γ-point phonons with their ground state (10 atoms, 45 k-points): 93 min on 4 vCPUs (AMD EPYC).", "pydefect, finite-size charge corrections, 11 runs: 2 to 3 s each on 4 vCPUs, summing to 26 s.", "Its runs, timed or not, include those on the perfect crystal, and the semilocal search for the defect's structures."]}}